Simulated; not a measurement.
{"formula": "CuNiFe2Cr8S16", "space_group": "R3m", "property": "Bader charges", "method": {"name": "r²SCAN, with Bader's analysis of the density", "program": "our DFT code", "known_error": "In our tests on over 100 crystals, our DFT code's and VASP's mean charges of an element differed by 0.01 e in the median, and by about 0.3 e at most, in perchlorates, where our DFT code's match a calculation with all the electrons."}, "notes": ["Sites are numbered by element in the order of the structure's list, and are given only where an element's atoms differ by 0.05 e or more.", "A Bader charge is not an oxidation state: in a salt it's usually smaller, and in an alloy it also counts how the atoms share the space.", "Our own script averages the atoms' charges, and gives any maximum of the density on a bond between two like atoms of a non-metal or metalloid to those atoms.", "The remaining notes are on the crystal's structure and ground state.", "r²SCAN's large moments can open a gap in a chalcogenide or pnictide of Fe, Co or Ni that is really a metal, as FeSe is, though a real gap may also be over twice as wide.", "r²SCAN can choose the wrong magnetic order, or give one to a crystal that really has none."], "structure": {"cell": {"a": 7.012, "c": 34.177}, "sites": [["Cu", "3a", 0, 0, 0.0004], ["Ni", "3a", 0, 0, 0.5013], ["Fe", "3a", 0, 0, 0.1251], ["Fe", "3a", 0, 0, 0.6253], ["Cr", "3a", 0, 0, 0.3136], ["Cr", "3a", 0, 0, 0.8133], ["Cr", "9b", 0.1637, 0.8363, 0.396], ["Cr", "9b", 0.1639, 0.8361, 0.8954], ["S", "3a", 0, 0, 0.1914], ["S", "3a", 0, 0, 0.4348], ["S", "3a", 0, 0, 0.6919], ["S", "3a", 0, 0, 0.9335], ["S", "9b", 0.1569, 0.8431, 0.2695], ["S", "9b", 0.1567, 0.8433, 0.7697], ["S", "9b", 0.177, 0.823, 0.5214], ["S", "9b", 0.1777, 0.8223, 0.0225]], "relaxed_in": "r²SCAN", "starting_structure": "a calculated one from the Materials Project"}, "values": {"mean_charges_e": {"Cu": 0.61, "Ni": 0.7, "Fe": 1.21, "Cr": 1.4, "S": -0.93}, "charges_of_unlike_sites_e": {"S1": -0.97, "S2": -0.9, "S3": -0.96, "S4": -0.9, "S5": -0.97, "S6": -0.96, "S7": -0.9, "S8": -0.89}, "mean_basin_volumes_Å3": {"Cu": 13.8, "Ni": 13.4, "Fe": 12.4, "Cr": 9.5, "S": 22.3}}, "ground_state": {"method": "r²SCAN", "program": "our DFT code", "energy_above_hull_meV_per_atom": 0, "magnetic_order": "ferrimagnetic"}, "run_times": {"this_property": ["Our DFT code, r²SCAN single point with Bader charges (28 atoms, 108 k-points, spin-polarised): 1.8 min on 16 vCPUs (AMD EPYC)."]}}